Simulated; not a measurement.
{"formula": "Sr3Au2Al9", "space_group": "Immm", "property": "relaxed structure and formation energy", "method": {"name": "r²SCAN", "program": "our DFT code", "known_error": "On alloys and other crystals with few anions or none in our tests, it missed measured formation enthalpies by 0.05 eV per atom and volumes by 1.5% on average. Its competing phases and elements may have used any of our builds. Put on one zero, their energies agreed within 0.13 meV per atom in nine of ten, but about one magnetic run in fifty ended in another state."}, "notes": ["A learned potential took the relaxation's first steps, and DFT finished it. No distortion of lower symmetry was looked for, except any that an order of spins or orbitals brings, so the crystal may be unstable against one.", "The values with spin–orbit coupling rest on a further run, with no atom moved. All the others leave it out. In our tests on six compounds, our DFT code and VASP differed by 0.01 eV per atom on average in the coupling's effect on the formation energy.", "The hull is built from a list of measured and predicted phases of these elements, in the same method. Most of those were relaxed by a learned potential and then loosely by DFT, which in a few left the potential's cell as it was.", "In our tests the cohesive energies of 22 transition metals missed by 0.4 eV per atom on average, and a compound carries its elements' errors in proportion.", "The states at the Fermi level are averaged over about 0.1 eV.", "A label such as Sr1 counts that element's sites, in the structure's order.", "The formation energy is relative to fcc Sr (ferromagnetic in r²SCAN, unlike the real metal; the moments lower that metal by about 8 meV per Sr atom), fcc Au and fcc Al.", "Our list of phases has no other structure of this formula, so none was compared."], "structure": {"cell": {"a": 4.475, "b": 10.411, "c": 12.872}, "sites": [["Sr", "2a", 0, 0, 0], ["Sr", "4i", 0, 0, 0.3121], ["Au", "4h", 0, 0.2252, 0.5], ["Al", "2d", 0.5, 0, 0.5], ["Al", "8l", 0, 0.2806, 0.1255], ["Al", "8l", 0, 0.3641, 0.3321]], "relaxed_in": "r²SCAN", "before_relaxation": {"source": "a calculated one from the Alexandria database", "space_group": "Immm", "cell": {"a": 4.527, "b": 10.256, "c": 12.995}, "sites": [["Sr", "2a", 0, 0, 0], ["Sr", "4i", 0, 0, 0.3059], ["Au", "4h", 0, 0.2117, 0.5], ["Al", "2d", 0.5, 0, 0.5], ["Al", "8l", 0, 0.2802, 0.1326], ["Al", "8l", 0, 0.3649, 0.337]]}}, "values": {"formation_energy_eV_per_atom": -0.363, "energy_above_hull_meV_per_atom": 104, "cohesive_energy_eV_per_atom": 3.55, "band_gap_eV": 0.0, "states_at_fermi_level_per_eV_per_atom": 0.35, "unenhanced_sommerfeld_coefficient_mJ_per_K2_per_mol_of_atoms": 0.83, "density_g_per_cm3": 4.98, "volume_Å3_per_atom": 21.42, "magnetic_order": "none", "formation_energy_with_spin_orbit_eV_per_atom": -0.373, "band_gap_with_spin_orbit_eV": 0.0, "states_at_fermi_level_with_spin_orbit_per_eV_per_atom": 0.35, "dimensions_of_bonding": 3, "is_polar": false, "nearest_neighbours_Å": {"Au–Al": 2.6, "Al–Al": 2.75, "Sr–Al": 3.23}, "neighbours": {"Sr1": "12 Al (4 at 3.34 and 8 at 3.42 Å), 4 Au at 3.63 Å and 2 Sr at 4.02 Å", "Sr2": "14 Al (10 at 3.23 to 3.30 and 4 at 3.78 to 3.80 Å), 2 Au at 3.37 Å and 1 Sr at 4.02 Å", "Au": "8 Al (2 at 2.60, 4 at 2.76 and 2 at 3.24 Å) and 4 Sr (2 at 3.37 and 2 at 3.63 Å)", "Al1": "4 Al at 2.80 Å, 4 Au at 3.24 Å and 4 Sr at 3.29 Å [distorted cuboctahedron]", "Al2": "4 Al (2 at 2.75 and 2 at 2.80 Å), 2 Au at 2.76 Å and 4 Sr (2 at 3.30, 1 at 3.34 and 1 at 3.78 Å) [1 more Al at 3.23 Å]", "Al3": "1 Au at 2.60 Å, 4 Al (2 at 2.75, 1 at 2.80 and 1 at 2.83 Å) and 4 Sr (2 at 3.23 and 2 at 3.42 Å)"}, "lowest_mixture_of_other_formulas": [{"formula": "SrAuAl3", "space_group": "I4mm", "share_of_atoms": 0.536, "formation_energy_eV_per_atom": -0.539, "structure_is_by_analogy": true}, {"formula": "Sr2AuAl7", "space_group": "P4mm", "share_of_atoms": 0.357, "formation_energy_eV_per_atom": -0.408, "structure_is_by_analogy": true}, {"formula": "SrAl2", "space_group": "Imma", "share_of_atoms": 0.107, "formation_energy_eV_per_atom": -0.3, "structure_is_from": "the Materials Project"}], "energy_above_that_mixture_meV_per_atom": 104}, "notes_on_the_results": {"notes": ["No moments survive from a start with parallel spins."]}, "run_times": {"relaxation_and_ground_state": ["The learned potential PET-MAD, first guess at the structure, which DFT may not use (14 atoms): 13 s on 4 vCPUs (AMD EPYC).", "Our DFT code, r²SCAN single point, 2 runs (14 atoms): 16 s (135 k-points, light settings) and 33 s (45 k-points, spin-polarised) on 4 vCPUs (Intel Xeon).", "Our DFT code, r²SCAN single point, 2 runs (14 atoms): 6 s (288 k-points) and 8 s (135 k-points, spin-polarised, light settings) on 16 vCPUs (AMD EPYC).", "Our DFT code, r²SCAN relaxation (14 atoms, 135 k-points, 6 steps): 26 s on 16 vCPUs (Intel Xeon).", "Our DFT code, r²SCAN single point with band energies (14 atoms, 135 k-points, bands at 148 k-points): 14 s on 16 vCPUs (Intel Xeon).", "Our DFT code, r²SCAN single point with density of states (14 atoms, 81 k-points, 648-point k-mesh for the density of states): 7 s on 16 vCPUs (AMD EPYC).", "Our DFT code, r²SCAN+SOC single point with density of states (14 atoms, 81 k-points, 648-point k-mesh for the density of states): 58 s on 16 vCPUs (Intel Xeon).", "Together these used 36 vCPU-minutes."]}}